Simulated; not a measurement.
{"formula": "Y2Mn2Cu15", "space_group": "R-3m", "property": "orbital make-up of the electronic states", "method": {"name": "r²SCAN, with Löwdin's projections of the states", "program": "our DFT code", "known_error": "In our tests on 61 crystals, our DFT code and VASP agreed within 0.05 eV on a centre and 1 point on a share nine times in ten, but another choice of orbitals often changes a share by 10 to 60% of itself, and typically moves a centre by 0.1 eV, or by 0.3 for an early metal's d and 0.7 for a metal's p."}, "notes": ["Our DFT code projects the states on free atoms' orbitals, made orthogonal by Löwdin's method, and our own script averages over energy, so counts and shares are approximate.", "A shell's centre is the mean energy of the middle 80% of its filled states, over all its element's atoms, and its marks are the means around their 10% and 90% points. Its count includes its share of the bonds, so a formally empty shell has one too.", "Energies are from the Fermi level, and states are counted down to −12 eV, or −17 for Y 4d. A shell may have gaps between its marks, so its centre is a mean and needn't be a level. Weight in a distant band can pull a mark far out, and the centre too.", "Densities of states are of both spins, and are converged to about 5%, except beside narrow peaks and in dips. Those at the Fermi level are averaged over about 0.1 eV, so beside a steep edge they take in its tail.", "The d shell of Y is wide enough to take in part of the neighbours' states, so its weight in the filled states and at the Fermi level can be too high.", "The remaining notes are on the crystal's structure and ground state.", "r²SCAN can give a metal moments that are too large, or that the real one lacks, and can choose the wrong order."], "caution": "Some of these results are doubtful; see the notes after them.", "values": {"filled_shells": {"Y 4d": {"electrons_per_atom": 2.2, "centre_eV": -2.72, "lower_mark_eV": -5.6, "upper_mark_eV": -0.3}, "Mn 3d": {"electrons_per_atom": 5.6, "centre_eV": -3.45, "lower_mark_eV": -5.1, "upper_mark_eV": -1.5}, "Cu 3d": {"electrons_per_atom": 9.8, "centre_eV": -3.23, "lower_mark_eV": -4.6, "upper_mark_eV": -2.1}}, "states_at_the_fermi_level_per_eV_per_atom": 0.44, "mean_states_per_eV_per_atom_in_ranges_from_the_fermi_level": {"−1.5 to 0 eV": 0.4, "−0.3 to 0 eV": 0.41, "0 to 0.3 eV": 0.55, "0 to 1.5 eV": 0.52}, "shares_at_the_fermi_level_percent": {"Y 4d": 22, "Cu 3d": 20, "Mn 3d": 11, "the rest": 46}, "states_at_the_fermi_level_per_eV_per_atom_of_its_element": {"Y 4d": 0.92, "Mn 3d": 0.47, "Cu 3d": 0.11}}, "structure": {"cell": {"a": 8.482, "c": 12.52}, "sites": [["Y", "6c", 0, 0, 0.3465], ["Mn", "6c", 0, 0, 0.0972], ["Cu", "9d", 0.5, 0, 0.5], ["Cu", "18f", 0.2969, 0, 0], ["Cu", "18h", 0.1663, 0.8337, 0.4875]], "relaxed_in": "r²SCAN", "starting_structure": "a calculated one from the Alexandria database"}, "ground_state": {"method": "r²SCAN", "program": "our DFT code", "energy_above_hull_meV_per_atom": 16, "magnetic_order": "antiferromagnetic"}, "notes_on_the_results": {"notes": ["Within 1.5 eV of the Fermi level the density of states, per eV and atom and averaged over about 0.1 eV, is highest (0.65) at the upper end of that range. Within 1.5 eV of the Fermi level it is lowest (0.35) at −1.30 eV.", "The rest of the states lies in shells that aren't named, such as most elements' outer s, or in no orbital, as between the atoms. At the Fermi level it is so large that the named shells are a poor description. Most metals' empty p shells aren't projected on, so their neighbours' counts and shares take in part of that weight."]}, "run_times": {"this_property": ["Our DFT code, r²SCAN single point with density of states (19 atoms, 6×6×6 k-mesh, 11×11×11 k-mesh for the density of states, spin-polarised): 1.9 min on 16 vCPUs (AMD EPYC)."]}}